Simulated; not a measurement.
{"formula": "MgPt2Ga", "space_group": "I4/mmm", "property": "plasma frequency and Fermi velocity", "method": {"name": "r²SCAN", "program": "The DFT code and BoltzTraP2 26.3.1", "known_error": "In our tests on 28 metals, its plasma frequencies missed the measured ones by 13% in the median and were mostly too high, most of all in the magnets Fe and FeSn, at 1.7 and 2.6 times the measured."}, "notes": ["BoltzTraP2 interpolated the bands from 301 irreducible k-points. The sums over the Fermi surface are at 300 K, without spin–orbit coupling. The plasma frequency is Drude's, unscreened. All electrons are taken to have one mean free path λ, which isn't calculated. Correlations that make electrons heavier are left out."], "values": {"plasma_frequency_eV": 7.01, "rms_fermi_velocity_1e5_m_per_s": 11.9, "resistivity_times_mean_free_path_1e-16_ohm_m2": 12.2, "lowest_plasma_frequency_eV": 5.44, "highest_plasma_frequency_eV": 9.4, "resistivity_times_mean_free_path_along_best_axis_1e-16_ohm_m2": 6.81, "resistivity_times_mean_free_path_along_worst_axis_1e-16_ohm_m2": 20.1}, "structure": {"cell": {"a": 4.057, "c": 7.258}, "sites": [["Mg", "2a", 0, 0, 0], ["Pt", "4d", 0, 0.5, 0.25], ["Ga", "2b", 0, 0, 0.5]], "relaxed_in": "r²SCAN", "starting_structure": "a calculated one from the Alexandria database"}, "ground_state": {"method": "r²SCAN", "program": "dft", "energy_above_hull_meV_per_atom": 20, "magnetic_order": "none"}, "notes_on_the_results": {"notes": ["The plasma frequency is 5.44 eV in the ab plane and 9.40 along c, with a root mean square of 7.01. On their own k-mesh, these sums have 0.20 states per eV and atom at the Fermi level.", "The resistivity times λ is 20.1 × 10⁻¹⁶ Ω m² in the ab plane and 6.81 along c, with a harmonic mean of 12.2.", "The remaining notes are on the crystal's structure and ground state.", "The crystal's relaxation began in space group Fmmm with 4 atoms in the primitive cell, and ended within 0.03 Å of the higher symmetry of space group I4/mmm.", "Another structure of this formula, one from OQMD in space group P4/mmm, lies 14 meV per atom below the crystal."]}, "run_times": {"this_property": ["r²SCAN single point with band energies, 3 runs (4 atoms, 800 k-points): from 5 s (bands at 114 k-points) to 15 s (bands at 301 k-points) on 4 vCPUs, summing to 29 s.", "BoltzTraP2, band interpolation and Boltzmann transport, 2 runs (4 atoms, 4 bands): 8 s (114 irreducible k-points) and 8 s (301 irreducible k-points) on 4 vCPUs (Intel Xeon).", "Together these used 3.0 vCPU-minutes."]}}